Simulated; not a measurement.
{"formula": "PbTe5O11", "space_group": "C2/c", "property": "Bader charges", "method": {"name": "r²SCAN, with Bader's analysis of the density", "program": "our DFT code", "known_error": "In our tests on over 100 crystals, our DFT code's and VASP's mean charges of an element differed by 0.01 e in the median, and by about 0.3 e at most, in perchlorates, where our DFT code's match a calculation with all the electrons."}, "notes": ["A Bader charge is not an oxidation state: in a salt it's usually smaller, and in an alloy it also counts how the atoms share the space.", "Our own script averages the atoms' charges, and gives any maximum of the density on a bond between two like atoms of a non-metal or metalloid to those atoms.", "The values leave out spin–orbit coupling.", "The remaining notes are on the crystal's structure and ground state.", "The gap in r²SCAN is typically 20 to 30% too narrow, by our tests.", "With spin–orbit coupling a gap in r²SCAN is usually too narrow, so it needn't be nearer the real one than the gap without."], "caution": "The crystal's structure or ground state is in some doubt; see the notes after the results.", "values": {"mean_charges_e": {"Pb": 1.5, "Te": 2.4, "O": -1.23}, "mean_basin_volumes_Å3": {"Pb": 22.1, "Te": 18.2, "O": 14.7}}, "structure": {"cell": {"a": 19.121, "b": 4.482, "c": 25.889, "beta": 97.9}, "sites": [["Pb", "8f", 0.2466, 0.1361, 0.1834], ["Te", "8f", 0.0752, 0.4194, 0.9553], ["Te", "8f", 0.0906, 0.0802, 0.5774], ["Te", "8f", 0.091, 0.2375, 0.3236], ["Te", "8f", 0.0918, 0.2549, 0.7147], ["Te", "8f", 0.2424, 0.344, 0.5595], ["O", "8f", 0.01, 0.3187, 0.5936], ["O", "8f", 0.0392, 0.2395, 0.4813], ["O", "8f", 0.0835, 0.1319, 0.2432], ["O", "8f", 0.0899, 0.3681, 0.7955], ["O", "8f", 0.1103, 0.0029, 0.1506], ["O", "8f", 0.1161, 0.4341, 0.3973], ["O", "8f", 0.1435, 0.4461, 0.5797], ["O", "8f", 0.1878, 0.1787, 0.3289], ["O", "8f", 0.1898, 0.3028, 0.7262], ["O", "8f", 0.1922, 0.372, 0.4895], ["O", "8f", 0.2131, 0.0359, 0.0783]], "relaxed_in": "r²SCAN", "starting_structure": "a calculated one from the Materials Project"}, "ground_state": {"method": "r²SCAN", "program": "our DFT code", "energy_above_hull_meV_per_atom": 1, "magnetic_order": "none"}, "notes_on_the_results": {"notes": ["The remaining notes are on the crystal's structure and ground state.", "The ground state's band edges weren't searched for again with spin–orbit coupling, so its gap with that may be too wide."]}, "run_times": {"this_property": ["Our DFT code, r²SCAN single point with Bader charges (68 atoms, 40 k-points): 3.0 min on 16 vCPUs (Intel Xeon)."]}}